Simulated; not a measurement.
{"formula": "AgC6F5", "space_group": "Cmcm", "property": "point defect", "of": {"defect": "O on F's site", "site": ["F", "8g", 0.2429, 0.3996, 0.25]}, "method": {"name": "r²SCAN+rVV10 supercell at one k-point, searched from several starting structures in PBEsol, relaxed in VASP, given its energies by single points in our DFT code, corrected for its size, and set against HSE06's band edges", "program": "VASP 6.6.1 for the supercells' structures, with our DFT code for their energies, our DFT code for the band edges and the permittivity, and pydefect 0.10.1 for the correction", "known_error": "Twenty-four acceptors' levels were 0.26 eV from measured ones on average, and mostly too deep; formation energies were 0.5 eV off for Schottky and Frenkel pairs, nearly all in halides, and a like calculation of neutral oxygen vacancies was 0.8 eV off. All those tests but the oxygen vacancies' had VASP's energies for the supercells, and not our DFT code's. The cells weren't relaxed again in our DFT code, which would usually change the energies only slightly. A capture's relaxation and emission peak are more sensitive to that."}, "notes": ["The remaining notes are on the crystal's structure and ground state.", "r²SCAN+rVV10 puts Cu's and Ag's filled d levels too high, so such a compound's gap is typically 1 to 2 eV too narrow, and can close."], "caution": "Some of these results are doubtful; see the notes after them.", "values": {"host_band_gap_eV": 4.0, "stable_charges": [0, -1], "transition_levels": [{"charges": "0/-1", "above_valence_band_eV": 1.94, "below_conduction_band_eV": 2.06}], "formation_energy_with_fermi_level_at_valence_band_top_eV": {"0": 0.83, "-1": 2.77}, "formation_energy_with_fermi_level_in_mid_gap_eV": 0.77, "growth_for_these_energies": {"favours_the_defect": "most", "chemical_potentials_from_elements_at_0_K_eV": {"O": -2.08, "F": -2.54}, "in_equilibrium_with": ["the phases into which the crystal would decompose, in its place", "elemental C", "solid CF₄ from the Materials Project", "solid CO₂ from the Materials Project"]}, "unpaired_electrons": {"0": 1, "-1": 0}, "capture_of_a_carrier": {"charge_before": 0, "captures": "electron", "zero_phonon_line_eV": 2.06, "relaxation_energy_eV": 0.39, "mean_phonon_energy_meV": 107, "huang_rhys_factor": null, "classical_barrier_to_nonradiative_capture_eV": null, "emission_peak_if_radiative_eV": 1.66, "emission_width_at_300_K_eV": 0.49}}, "structure": {"cell": {"a": 9.677, "b": 11.279, "c": 5.517}, "sites": [["Ag", "4a", 0, 0, 0], ["C", "4c", 0, 0.1503, 0.25], ["C", "4c", 0, 0.4008, 0.25], ["C", "8g", 0.1216, 0.2168, 0.25], ["C", "8g", 0.1239, 0.3393, 0.25], ["F", "4c", 0, 0.5186, 0.25], ["F", "8g", 0.2429, 0.3996, 0.25], ["F", "8g", 0.245, 0.1619, 0.25]], "relaxed_in": "r²SCAN+rVV10", "starting_structure": "a measured one from the Crystallography Open Database"}, "ground_state": {"method": "r²SCAN+rVV10", "program": "our DFT code", "energy_above_hull_meV_per_atom": 391, "magnetic_order": "none"}, "notes_on_the_results": {"notes": ["Charges from +1 to −1 were calculated, in a supercell of 96 atoms whose images lie 11.0 Å apart. There, at one mean-value k-point, away from Γ, VASP relaxed twelve defect structures with PBEsol, and then, with r²SCAN+rVV10, the best at each charge that the defect held. A relaxation stops, often at its first step in the second functional, once it is predicted to gain under 4 meV more in the first or 8 meV in the second, and that gain is counted. One that runs out of steps may have up to 50 meV left. The size correction (after Kumagai and Oba) uses a static permittivity of 3.0 to 4.1 by axis. Of three sites it is on the one that is lowest at a charge of −1, by 0.07 and 0.43 eV in PBEsol. Its other charges were started only there, and on another site its levels may differ.", "Aligned by the mean electrostatic potential, HSE06's valence-band top lies 0.49 eV below r²SCAN+rVV10's, and its conduction-band bottom 0.38 eV above r²SCAN+rVV10's, whose gap is 3.13 eV with the supercell's settings. Unless it is said below, a deep level stays put while those edges move, so its depth changes by that edge's shift.", "The formation energies and levels are from single points in our DFT code with r²SCAN+rVV10, at the same k-point, on the structures that VASP relaxed: the perfect cell's and the defect's at charges of +1, 0 and −1. The elements' energies are our DFT code's too, as the chemical potentials are. The structures, the spins, the orbitals that decide which states count and the relaxation that follows a capture are VASP's. So are r²SCAN's own gap and band edges above.", "No positive state was found to be stable in the gap (though the crossing (+1/0) lies only 0.15 eV inside the valence band).", "At a charge of −1, it has 1 C at 1.30 Å, where F had 1 C at 1.34 Å, and lies 0.4 Å off the site. At a charge of 0, with one unpaired electron and 63% of the atoms' spin on one O and two C, it has 1 C at 1.26 Å, where F had 1 C at 1.34 Å, and lies 0.3 Å off the site.", "These energies put the crystal 391 meV per atom above its competing phases of other formulas, so it is taken as level with them, which narrows the chemical potentials' range or fixes them.", "At a charge of 0 the defect can capture an electron from the conduction-band bottom, which frees 2.06 eV. The atoms then move, by 4.1 amu^½ Å in mass-weighted distance, and give 0.39 eV to phonons, so the emission peaks at 1.66 eV. Of that relaxation, 0.10 eV is the correction for the cell's size, mostly for the ions' polarisation beyond it. The motion and its forces are only those within the cell. By the forces that set off that motion, the phonons' mean energy is 107 meV. That makes the band 0.48 eV wide at half its height in the cold, and 0.49 eV at 300 K. The classical barrier to capture and the Huang–Rhys factor are too sensitive to the small forces that were left on the initial structure to be given. Any error in HSE06's gap passes into these energies. Stiff modes rule the phonons' mean energy, and far softer ones the atoms' motion, so a Huang–Rhys factor made from that energy couldn't be trusted. In our tests in GaN, this method's emission peaks were 0.15 to 0.9 eV too low.", "These numbers aren't settled, and are only for information. With the Fermi level at the valence-band top, the formation energy came out at 0.98 eV at a charge of +1.", "F₂ and O₂ are taken as no richer than at 1000 K and 1 bar, and all else is at 0 K. With the Fermi level less than 1.23 eV below the conduction-band bottom its energy is below zero, so it would form until it had pushed the Fermi level back. No growth is in equilibrium with so unstable a crystal. Its own atoms' chemical potentials are on average 0.39 eV higher than those that are used, and one element's may be many times that, which would shift the formation energies, but not the levels.", "Only the nearest neighbours are listed, so longer bonds may be left out. HSE06 often makes so wide a gap too narrow, by a few tenths of an eV or, in the widest, by over 2 eV, so levels may lie further from one edge or both than is given, and one just inside the true gap may be missed. The edges' error also passes into the formation energies of charged states, and of those with a shallow or localised carrier."]}, "run_times": {"this_property": ["Our DFT code, r²SCAN single point, 2 runs (24 atoms): 12 s (32 k-points) and 21 s (128 k-points) on 4 vCPUs (AMD EPYC).", "Our DFT code, r²SCAN single point with band energies (24 atoms, 32 k-points, bands at 56 k-points): 11 s on 16 vCPUs (AMD EPYC).", "Our DFT code, r²SCAN single point with band energies, 2 runs (24 atoms, 32 k-points): 14 s (bands at 15 k-points) and 16 s (bands at 21 k-points) on 4 vCPUs (AMD EPYC).", "Our DFT code, HSE06 single point with band energies (24 atoms, 16 k-points, bands at 2 k-points): 45 s on 16 vCPUs (AMD EPYC).", "Our DFT code, r²SCAN single point with band energies (24 atoms, 64 k-points, bands at 4 k-points): 19 s on 4 vCPUs (AMD EPYC).", "Our DFT code, r²SCAN DFPT Γ-point phonons, permittivity and Born charges with their ground state (24 atoms, 32 k-points, further k-points of its own for the field's response): 47 s on 16 vCPUs (AMD EPYC).", "pydefect, finite-size charge corrections, 13 runs: 2 to 3 s each on 4 vCPUs (AMD EPYC), summing to 29 s.", "Our DFT code, r²SCAN+rVV10 single point, 4 runs (96 atoms, 1 k-point): from 40 s (charged cell) to 74 s (spin-polarised) on 4 vCPUs (Intel Xeon), summing to 3.3 min.", "Our DFT code, r²SCAN+rVV10 single point with band energies (24 atoms, 64 k-points, bands at 4 k-points): 22 s on 4 vCPUs (Intel Xeon).", "Its runs, timed or not, include those on the perfect crystal, and any on an element, but not those behind its hull of competing phases."]}}